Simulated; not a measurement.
{"formula": "Nb6MoZn", "space_group": "I4/mmm", "property": "optical response and colour of a metal", "method": {"name": "r²SCAN", "program": "dft", "known_error": "In our tests on 21 metals, its reflectance near 633 nm missed the measured one by 4 percentage points in the median, but by 19 to 28 in copper, TiN and AuAl₂, and in an earlier test by 38 in VN."}, "notes": ["The spectrum is that of independent particles, without local fields or spin–orbit coupling. The free electrons' damping isn't calculated, but taken as 0.1 eV. The transitions between bands are smeared by 0.1 eV, and their lifetimes, which would smooth peaks and dips, are left out.", "A reflectance is a flat surface's at normal incidence, and the colour is that of its mirror reflection in daylight. They and ε are means over polarisations. The film is free-standing and has that mean ε, and the sunlight is AM1.5G. The sphere is far smaller than the wavelength, and a value for a range is a mean over photon energy.", "The lowest plasmon is taken as the first energy at which ε₁ rises through zero with an ε₂ under 2, or under 5 if that zero is sharp. The strongest peak of energy loss can lie far higher. Over 8 eV ε₁ often grazes zero, so the plasmon can be many eV wide, and another zero could have counted. Its energy hasn't been tested against measurement."], "structure": {"cell": {"a": 4.622, "c": 12.956}, "sites": [["Nb", "4e", 0, 0, 0.2494], ["Nb", "8g", 0, 0.5, 0.1233], ["Mo", "2a", 0, 0, 0], ["Zn", "2b", 0, 0, 0.5]], "relaxed_in": "r²SCAN", "starting_structure": "a calculated one from the Alexandria database"}, "values": {"unscreened_plasma_energy_of_free_electrons_eV": 4.83, "least_unscreened_plasma_energy_over_polarisations_eV": 4.28, "polarisation_of_plasmon_and_onset": "across c", "lowest_plasmon_eV": 11.73, "interband_onset_eV": null, "reflectance_percent": {"450 nm": 59, "550 nm": 63, "633 nm": 71, "650 nm": 71}, "permittivity_at_633_nm": {"ε1": -17, "ε2": 34}, "interband_ε2": {"0.5 eV": 119, "0.75 eV": 70, "1 eV": 55, "1.25 eV": 46, "1.5 eV": 39, "2 eV": 30, "3 eV": 17, "5 eV": 14}, "plasmonic_quality_−ε1/ε2_at_633_nm": 0.49, "colour_CIELAB": {"L*": 84, "a*": 4, "b*": 5, "C*": 7}, "sunlight_absorbed_by_an_opaque_piece_percent": 32, "daylight_through_a_10_nm_film_percent": 17, "width_of_hyperbolic_range_eV": 0.0, "absorption_of_a_small_sphere_in_water_um2_per_um3": {"400 to 700 nm": 12, "700 to 1350 nm": 3.2}, "mean_interband_ε2_from_800_to_2500_nm": 60}, "ground_state": {"method": "r²SCAN", "program": "dft", "energy_above_hull_meV_per_atom": 98, "magnetic_order": "none"}, "notes_on_the_results": {"notes": ["The free electrons' plasma energy is 4.83 eV (5.1 across c and 4.3 along c). The plasmon is given for light polarised across c, where the crystal conducts best. That polarisation's ε₁ first rises through zero at 1.59 eV, but with an ε₂ of 38 that is too damped to count as a plasmon. The lowest zero that is sharp, or has little loss, is the plasmon at 11.73 eV.", "For light polarised across c, the ε₂ of the transitions between bands is already over 1 at 0.3 eV, the lowest energy that is looked at, so no onset is given. A clear window, in which it stays under 1 just above the plasmon, is looked for only where the plasmon lies under 5 eV.", "The absorption of a small sphere of it in water has no strong, clear peak between 0.5 and 5 eV, but rises to 37 μm² per μm³ by 5 eV. The sphere's plasmon needs ε₁ near −3.5 and a small ε₂.", "From 3.36 eV to 3.49 eV, ε₁ is negative for one polarisation and positive for another, and that is the widest of several such stretches. But to count as hyperbolic it has to be larger in size than ε₂ in both, and no such range is 0.05 eV wide. Within that stretch it comes nearest at 3.44 eV, where ε is 0.27 + 18i across c and −3.8 + 19i along c."]}, "run_times": {"this_property": ["r²SCAN single point with independent-particle optics (8 atoms, 512 k-points, 131 bands, k·p interpolation between the k-points): 1.9 min on 4 vCPUs (Intel Xeon)."]}}